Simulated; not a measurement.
{"formula": "PdCl2", "space_group": "P2_1/c", "property": "effective masses", "method": {"name": "r²SCAN+rVV10 without spin–orbit coupling or phonons, as the bare bands' conductivity masses, averaged over each edge's carriers at 300 K", "program": "The DFT code and BoltzTraP2 26.3.1"}, "notes": ["The layers lie in the bc plane.", "A carrier's mass is the harmonic mean over directions.", "The distance to the next band is the least at one k-point, among the states within 0.1 eV of the edge.", "Coordinates of k are in the reciprocal axes of the conventional cell."], "caution": "Some of these results are doubtful; see the notes after them.", "structure": {"cell": {"a": 5.518, "b": 3.83, "c": 6.456, "beta": 107.63}, "sites": [["Pd", "2a", 0, 0, 0], ["Cl", "4e", 0.2575, 0.243, 0.8145]], "relaxed_in": "r²SCAN+rVV10", "starting_structure": "a calculated one from the Materials Project"}, "values": {"electron_mass_mₑ": 0.7, "electron_masses_by_direction_mₑ": {"at 6° from c": 0.44, "at 6° from the normal to the bc plane": 0.82, "along b": 1.2}, "electron_mass_within_layers_mₑ": 0.66, "electron_density_of_states_mass_mₑ": 1.2, "effective_density_of_conduction_states_at_300_K_per_cm3": 3.1e+19, "conduction_bottom_at": "near k = (0.36, 0, −0.39)", "distance_to_the_next_conduction_band_eV": 0.13, "hole_mass_mₑ": 1.6, "hole_masses_by_direction_mₑ": {"along b": 1.1, "at 5° from c": 1.7, "at 5° from the normal to the bc plane": 2.6}, "hole_mass_within_layers_mₑ": 1.4, "hole_density_of_states_mass_mₑ": 1.7, "effective_density_of_valence_states_at_300_K_per_cm3": 5.4e+19, "valence_top_at": "zone-boundary point k = (0.5, 0, 0)", "distance_to_the_next_valence_band_eV": 0.5}, "ground_state": {"method": "r²SCAN+rVV10", "program": "dft", "energy_above_hull_meV_per_atom": 0, "magnetic_order": "none"}, "notes_on_the_results": {"notes": ["The gap of these bands, 0.77 eV, is well under HSE06's with spin–orbit coupling, 2.08, so their edges may be other states than the real ones, or have other shapes.", "The remaining notes are on the crystal's structure and ground state.", "In our tests on compounds of Rh, Ir, Pd, Pt or Au with oxygen or a halogen, so narrow a gap in r²SCAN+rVV10 was typically 45 to 65% narrower than HSE06's, which may itself be too wide."], "on_the_method": {"known_error": "These bands' gap is far from HSE06's, which our tests don't cover, and a light band's mass can then be off by a factor of two or more."}}, "run_times": {"this_property": ["r²SCAN+rVV10 single point with band energies, 2 runs (6 atoms, 160 k-points): 9 s (bands at 1 k-point) and 14 s (bands at 124 k-points) on 4 vCPUs (AMD EPYC).", "r²SCAN+rVV10 single point with band energies, 4 runs (6 atoms, 160 k-points): from 5 s (bands at 281 k-points) to 8 s (bands at 320 k-points) on 16 vCPUs (AMD EPYC), summing to 26 s.", "BoltzTraP2, band interpolation and Boltzmann transport (6 atoms, 6 bands, 615 irreducible k-points): 12 s on 4 vCPUs (AMD EPYC).", "Together these used 9.3 vCPU-minutes."]}}